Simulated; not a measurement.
{"formula": "PtCuSn2", "space_group": "P-3m1", "property": "surface energy and work function", "of": {"face": "(1 0 -1 0)", "termination": "Sn, with PtCu at 1.20 Å beneath it as cut"}, "method": {"name": "r²SCAN on a slab", "program": "dft", "known_error": "In our r²SCAN tests, work functions were 0.2 eV too low on average and up to 0.7 (37 faces of 16 crystals), and five elements' mean surface energies within 21% of measurement; compounds' are untested."}, "notes": ["The surface stress is rough: in our test on one face of a metal, it went from 0.8 to 1.9 N/m with the mesh and the thickness.", "The cut breaks 9.2 Cu–Sn (2.72 Å) and 9.2 Pt–Sn (2.73 Å) bonds per nm², for the two new faces together.", "The slab is bare and stoichiometric. A learned potential (PET-OMat) chose its cut and starting positions, from which r²SCAN relaxed it. A reconstruction may have been missed, and no other thickness was tried.", "The values leave out spin–orbit coupling."], "values": {"surface_energy_J_per_m2": 0.96, "work_function_eV": 4.45, "tensile_surface_stress_averaged_over_directions_N_per_m": -0.1, "outer_atoms_move_out_from_slab_middle_A": {"Sn": -0.13}}, "structure": {"cell": {"a": 4.139, "c": 5.259}, "sites": [["Pt", "1a", 0, 0, 0], ["Cu", "1b", 0, 0, 0.5], ["Sn", "2d", "1/3", "2/3", 0.2517]], "relaxed_in": "r²SCAN", "starting_structure": "a calculated one from the Open Quantum Materials Database", "slab": {"atoms": 16, "thickness_A": 14.3, "surface_cell": {"a": 4.14, "b": 5.26, "gamma": 90.0}}}, "ground_state": {"method": "r²SCAN", "program": "dft", "energy_above_hull_meV_per_atom": 7, "magnetic_order": "none"}, "run_times": {"this_property": ["The learned potential PET-OMat, first guess at the structure, which DFT may not use (4 atoms): 10 s on 4 vCPUs (AMD EPYC).", "The learned potential PET-OMat, screening and relaxations of candidate slabs, 3 runs (at most 112 atoms): from 31 s (1 face) to 2.4 min (12 faces) on 16 vCPUs (AMD EPYC), summing to 3.9 min.", "r²SCAN relaxation in a fixed cell, 5 runs (cell with vacuum): from 16 s (16 atoms, 63 k-points, 5 steps) to 3.2 min (40 atoms, 30 k-points, 5 steps) on 16 vCPUs, summing to 6.2 min.", "r²SCAN single point, 6 runs: from 13 s (8 atoms, 1,456 k-points) to 2.4 min (40 atoms, 63 k-points, cell with vacuum) on 16 vCPUs, summing to 6.4 min.", "r²SCAN single point, 4 runs: from 30 s (4 atoms, 2,548 k-points) to 3.2 min (4 atoms, 4,312 k-points) on 4 vCPUs (Intel Xeon), summing to 7.2 min.", "Together these used 4.9 vCPU-hours.", "These runs were for 5 cuts of its faces together."]}}